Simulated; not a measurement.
{"formula": "NbC", "space_group": "Fm-3m", "property": "relaxed structure and ground state", "method": {"name": "MS2", "program": "VASP 6.6.1", "in_general": "The crystal is relaxed with density functional theory in VASP, a plane-wave PAW code, using MS2, a meta-GGA functional, with spin. DFT starts from a learned potential's guess (PET-MAD or PET-OMat) where that lies near the starting structure, and from the starting structure too where the guess goes far. A few collinear magnetic orders are tried wherever a moment survives, and the relaxation keeps the starting symmetry unless such an order lowers it. All this is at 0 K, for perfectly ordered crystals, without zero-point energy, spin–orbit coupling, a Hubbard U or long-range dispersion forces. VASP gives the energies, forces and stresses, and our own optimiser moves the atoms and the cell, with the stress corrected for the finite cutoff. In our tests, runs on one structure settled in states up to 0.17 eV per atom apart, and volumes were up to 8% too small."}, "structure": {"cell": {"a": 4.467}, "sites": [["Nb", "4a", 0, 0, 0], ["C", "4b", 0.5, 0.5, 0.5]], "relaxed_in": "MS2", "starting_structure": "a measured one from the Crystallography Open Database", "before_relaxation": {"space_group": "Fm-3m", "cell": {"a": 4.469}, "sites": [["Nb", "4a", 0, 0, 0], ["C", "4b", 0.5, 0.5, 0.5]]}}, "values": {"volume_Å3_per_atom": 11.14, "density_g_per_cm3": 7.82, "formation_energy_eV_per_atom": -0.555, "band_gap_eV": 0.0, "magnetic_order": "none"}, "measured": ["Measured at an unlisted temperature: a = 4.469 Å (Wyckoff, Crystal Structures, volume 1, 1963; COD 9008682). The relaxed volume is 0.1% smaller."], "notes_on_the_results": {"notes": ["Relaxed NbC: space group Fm-3m, 2 atoms in the primitive cell, 11.14 Å³ per atom, 7.82 g/cm³", "Neighbours: Nb has 6 C at 2.23 Å and 12 Nb at 3.16 Å [NbC₆ octahedron]. C has 6 Nb at 2.23 Å.", "Formation energy: −0.555 eV per atom, from bcc Nb (space group Im-3m) and graphite (space group P6_3/mmc).", "Magnetism: no moments. No lower state came from starting with parallel spins.", "Band gap (MS2): none, so it is a metal. The density of states at the Fermi level, averaged over about 0.1 eV, is 0.35 per eV per atom."]}, "run_times": {"this_calculation": ["VASP, MS2 single point, 3 runs (2 atoms, light settings): from 20 s (12×12×12 k-mesh) to 39 s (12×12×12 k-mesh, spin-polarised) on 4 vCPUs (AMD EPYC), summing to 81 s.", "The learned potential PET-OMat, finite-difference Hessian to precondition DFT's relaxation, 2 runs (2 atoms): 9 s each on 4 vCPUs (AMD EPYC).", "VASP, MS2 relaxation, 2 runs (2 atoms, 3 steps): 61 s (2,000 k-points) and 69 s (17×17×17 k-mesh) on 4 vCPUs.", "VASP, MS2 single point with band energies (2 atoms, 2,000 k-points, bands at 177 k-points): 43 s on 4 vCPUs (Intel Xeon).", "Together these used 18 vCPU-minutes."]}}